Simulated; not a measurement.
{"material": "amorphous Si₅₄Y₂₆Mg₂₀ oxide", "family": "silicate glasses and oxynitrides", "design": {"base": "Si", "second": "Mg", "second_percent": 20, "third": "Y", "third_percent": 26, "fourth": null, "fourth_percent": 0, "nitrogen": 0}, "nominal_atomic_percent": {"Mg": 7.49, "O": 62.55, "Si": 20.22, "Y": 9.74}, "method": "One cell of this glass, which learned potentials quenched from the melt and DFT then relaxed. One cell's values scatter about the glass's. Springs kept the hot anions from pairing. So fast a quench leaves more disorder than a real glass has, and the composition may really crystallise or unmix. VASP then calculated the cells in r²SCAN+rVV10 at one k-point, without spin. A cell counts as relaxed if no force is over 0.15 eV/Å. A learned potential proposes how the ions follow a strain or a field, and directions in which it slides are pinned. That can leave one cell's modulus a fifth too high. The moduli are Voigt's averages, an upper bound. Neighbours are counted within 1.32 times the cation's usual distance to its three nearest anions, and their means are over the cations. The mean bond length averages each kind of bond's median. The formation energy is from the elements' crystals and molecules, whose runs had their own cutoff and k-meshes, with no correction. The electrons' responses are plain r²SCAN's. The spectrum is of independent electrons on a finer mesh, with the empty bands raised by HSE06's shift. Tauc's line is fitted where α is 30,000 to 200,000 per cm, and no gap is given where it ends well below the cells' lowest transitions. The index is at 633 nm, from ε∞ in a finite field, with that spectrum's dispersion.", "check_against_measurements": {"summary": "Against measurements on dense films and bulk glasses of oxides and oxynitrides, this method's mean error, and its root-mean-square error in a change, were: density 1% low and 5% (45 cases); Young's modulus 18% low and 21% (29 cases); index 1% high and 3% (34 cases); dielectric constant κ 3% low and 37% (76 cases); Tauc gap 13% low and 23% (31 cases, and 1 with no value). Over amorphous materials of all sorts, they were 1% high and 2% for 50 bond lengths, and 1% high and 13% for 53 coordination numbers. No formation energy or thermal conductivity was compared.", "properties": {"density": {"bar": "met", "least_change_taken_as_resolved": "12%"}, "Young's modulus": {"bar": "missed, with an error in a change of 21% (23% among films), against a bar of 11% and 64% for predicting no change", "least_change_taken_as_resolved": "26%"}, "refractive index": {"bar": "missed, with an error in a change of 4.1% among films, against a bar of 3.5% and 19% for predicting no change", "least_change_taken_as_resolved": "7%"}, "dielectric constant κ": {"bar": "missed, with an error in a change of 37% (45% among films), against a bar of 15% and 90% for predicting no change", "least_change_taken_as_resolved": "57%"}, "Tauc gap": {"bar": "missed, with an error in a change of 23%, against a bar of 9% and 39% for predicting no change", "least_change_taken_as_resolved": "26%"}, "mean bond length": {"bar": "missed, with an error in a change of 2.7% among films, against a bar of 2% and 22% for predicting no change", "least_change_taken_as_resolved": "4%"}, "mean coordination number": {"bar": "missed, with an error in a change of 13% (15% among films), against a bar of 10% and 69% for predicting no change", "least_change_taken_as_resolved": "17%"}}}, "atoms_in_the_cell": {"Mg": 8, "O": 63, "Si": 20, "Y": 10}, "density_g_per_cm3": 3.299, "youngs_modulus_gpa": 95.574, "mean_coordination": 4.684, "mean_bond_length_angstrom": 1.935, "formation_energy_ev_per_atom": -3.221, "static_dielectric_constant": 7.469, "refractive_index": 1.661, "tauc_gap_ev": 6.432, "bulk_modulus_gpa": 76.185, "shear_modulus_gpa": 37.018, "electronic_dielectric_constant": 2.713, "hse06_gap_between_levels_at_gamma_ev": 5.57, "failures": [], "structure_from_the_learned_potential": {"cubic_cell_side_angstrom": 11.037, "positions_angstrom": {"Mg": [[0.53, 6.788, 4.433], [4.742, 4.178, 5.485], [5.098, 5.25, 2.05], [10.031, 3.908, 3.817], [6.918, 2.053, 6.586], [5.57, 4.691, 9.795], [6.066, 8.954, 5.321], [0.277, 2.116, 8.876]], "O": [[9.421, 0.176, 3.182], [10.066, 2.897, 5.654], [4.192, 7.089, 1.701], [9.792, 5.074, 7.309], [1.462, 7.682, 0.125], [9.767, 1.142, 7.728], [2.402, 6.703, 7.798], [1.858, 5.781, 3.163], [2.607, 9.335, 7.028], [3.398, 3.531, 6.641], [2.811, 9.877, 0.795], [0.854, 3.51, 7.341], [6.08, 5.625, 5.681], [0.104, 0.571, 5.452], [7.818, 3.349, 7.766], [1.314, 3.448, 10.231], [0.086, 5.073, 5.096], [6.061, 8.781, 0.599], [8.72, 8.093, 2.663], [8.283, 5.744, 9.155], [2.631, 3.919, 1.504], [6.041, 3.514, 1.74], [4.59, 7.589, 6.503], [3.88, 8.043, 10.283], [8.18, 2.012, 0.814], [2.312, 9.93, 3.997], [7.65, 7.348, 5.005], [5.993, 9.593, 9.126], [4.704, 9.325, 3.96], [7.789, 7.924, 10.159], [5.015, 5.437, 8.086], [5.998, 2.829, 5.146], [10.26, 6.613, 0.886], [6.778, 0.663, 3.316], [2.838, 1.552, 0.336], [9.448, 8.237, 8.287], [3.809, 3.868, 10.159], [6.948, 7.307, 7.629], [1.803, 9.682, 9.435], [10.431, 0.954, 10.25], [6.466, 1.057, 8.265], [8.392, 1.011, 5.477], [5.797, 10.304, 6.559], [10.501, 9.289, 0.54], [6.847, 3.388, 10.272], [3.86, 0.857, 4.961], [4.018, 11.021, 8.486], [3.806, 0.439, 2.499], [5.8, 6.176, 0.08], [8.355, 4.661, 0.985], [8.089, 10.5, 10.374], [10.549, 3.225, 2.045], [4.092, 4.382, 3.575], [0.744, 8.148, 2.617], [7.887, 9.687, 4.62], [1.1, 0.405, 2.058], [6.524, 6.157, 3.0], [10.226, 8.312, 4.808], [2.23, 7.437, 5.267], [9.715, 3.557, 9.51], [1.625, 0.766, 7.864], [8.412, 4.841, 4.269], [1.832, 3.107, 3.991]], "Si": [[4.959, 7.547, 0.37], [8.724, 8.311, 4.232], [10.78, 4.218, 6.382], [5.671, 6.479, 7.072], [2.494, 8.809, 10.644], [8.22, 7.313, 8.668], [6.972, 9.349, 10.354], [2.893, 7.752, 6.703], [9.886, 1.314, 6.135], [3.757, 10.635, 3.981], [8.826, 4.391, 8.415], [2.533, 10.514, 8.154], [2.485, 4.295, 3.141], [7.339, 3.394, 0.779], [2.568, 0.35, 1.41], [7.226, 5.847, 4.426], [0.14, 7.94, 1.106], [2.685, 3.169, 0.058], [8.061, 0.182, 4.061], [5.58, 10.756, 8.041]], "Y": [[10.218, 9.933, 9.566], [2.144, 1.975, 5.846], [8.167, 1.695, 9.53], [0.221, 10.103, 3.817], [2.706, 4.633, 8.276], [5.285, 2.147, 3.345], [10.545, 4.488, 0.37], [2.942, 7.87, 3.236], [10.142, 1.187, 1.356], [7.921, 6.777, 1.211]]}}, "structure_relaxed_by_dft": {"cubic_cell_side_angstrom": 11.012, "positions_angstrom": {"Mg": [[0.518, 6.77, 4.42], [4.704, 4.19, 5.484], [5.077, 5.245, 2.048], [10.023, 3.878, 3.794], [6.882, 2.089, 6.568], [5.556, 4.671, 9.768], [6.045, 8.923, 5.298], [0.276, 2.129, 8.865]], "O": [[9.387, 0.184, 3.191], [10.033, 2.886, 5.652], [4.192, 7.074, 1.687], [9.773, 5.084, 7.284], [1.483, 7.635, 0.135], [9.72, 1.128, 7.73], [2.39, 6.69, 7.786], [1.801, 5.755, 3.103], [2.596, 9.314, 7.003], [3.385, 3.502, 6.643], [2.822, 9.832, 0.801], [0.844, 3.496, 7.335], [6.068, 5.614, 5.677], [0.088, 0.559, 5.459], [7.783, 3.382, 7.742], [1.316, 3.452, 10.217], [0.107, 5.046, 5.073], [6.059, 8.774, 0.604], [8.713, 8.084, 2.667], [8.319, 5.757, 9.172], [2.681, 3.871, 1.511], [6.012, 3.511, 1.739], [4.582, 7.574, 6.49], [3.892, 8.027, 10.234], [8.161, 2.003, 0.826], [2.299, 9.904, 4.008], [7.63, 7.328, 5.003], [6.0, 9.589, 9.105], [4.69, 9.285, 3.94], [7.786, 7.932, 10.141], [4.995, 5.422, 8.07], [5.965, 2.852, 5.121], [10.232, 6.599, 0.874], [6.73, 0.665, 3.312], [2.826, 1.52, 0.31], [9.441, 8.247, 8.252], [3.817, 3.834, 10.128], [6.941, 7.284, 7.633], [1.802, 9.648, 9.416], [10.424, 0.969, 10.225], [6.443, 1.072, 8.233], [8.347, 1.018, 5.474], [5.761, 10.273, 6.532], [10.503, 9.278, 0.487], [6.842, 3.386, 10.251], [3.859, 0.854, 4.967], [4.006, 10.999, 8.477], [3.787, 0.439, 2.504], [5.807, 6.164, 0.062], [8.341, 4.65, 1.005], [8.089, 10.508, 10.367], [10.544, 3.194, 2.032], [4.063, 4.42, 3.589], [0.723, 8.142, 2.604], [7.856, 9.668, 4.625], [1.094, 0.381, 2.047], [6.514, 6.134, 2.994], [10.207, 8.298, 4.82], [2.241, 7.396, 5.237], [9.702, 3.542, 9.476], [1.597, 0.751, 7.86], [8.42, 4.834, 4.27], [1.836, 3.076, 3.985]], "Si": [[4.965, 7.533, 0.357], [8.704, 8.298, 4.241], [10.756, 4.209, 6.365], [5.664, 6.467, 7.067], [2.5, 8.772, 10.618], [8.224, 7.316, 8.658], [6.973, 9.357, 10.342], [2.887, 7.73, 6.679], [9.843, 1.305, 6.136], [3.75, 10.602, 3.987], [8.812, 4.401, 8.4], [2.525, 10.483, 8.138], [2.466, 4.28, 3.128], [7.321, 3.387, 0.789], [2.565, 0.334, 1.403], [7.214, 5.826, 4.423], [0.139, 7.927, 1.086], [2.692, 3.144, 0.055], [8.019, 0.188, 4.058], [5.565, 10.74, 8.015]], "Y": [[10.242, 9.948, 9.477], [2.137, 1.953, 5.844], [8.14, 1.692, 9.506], [0.216, 10.083, 3.81], [2.697, 4.619, 8.272], [5.243, 2.154, 3.335], [10.516, 4.471, 0.37], [2.914, 7.848, 3.198], [10.112, 1.152, 1.341], [7.912, 6.767, 1.207]]}}, "run_times": ["melt and quench on the learned potential PET-MAD-S 1.6 (with VASP's single points, to correct its pressure), 6 runs (99 to 104 atoms): 5,531 to 14,059 s each on 4 vCPUs (AMD EPYC).", "r²SCAN+rVV10 relaxation in VASP, 6 runs (99 to 104 atoms): 441 to 706 s each on 16 vCPUs (AMD EPYC, Intel Xeon).", "r²SCAN response to a field in VASP, 4 runs (99 to 104 atoms): 1,438 to 1,823 s each on 16 vCPUs (AMD EPYC).", "r²SCAN+rVV10 force constants in VASP, 4 runs (99 to 104 atoms): 490 to 1,297 s each on 16 vCPUs (AMD EPYC, Intel Xeon).", "r²SCAN+rVV10 elastic constants in VASP, 6 runs (99 to 104 atoms): 788 to 1,191 s each on 16 vCPUs (AMD EPYC, Intel Xeon).", "HSE06 levels in VASP, 4 runs (99 to 104 atoms): 170 to 286 s each on 16 vCPUs (AMD EPYC).", "r²SCAN optical spectrum in VASP, 4 runs (99 to 104 atoms): 495 to 800 s each on 16 vCPUs (AMD EPYC)."]}